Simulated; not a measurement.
{"formula": "Ca2MgSi2O7", "space_group": "P-42_1m", "property": "the electronic and static permittivities, Born charges and optical vibrations at Γ", "method": {"name": "the dielectric response, starting from the crystal as relaxed in LDA", "program": "our DFT code", "run_in": "LDA", "as_run": ["Our DFT code calculated the response to a field and the vibrations at Γ by perturbation theory in LDA, for the relaxed crystal."], "by_quantity": ["birefringence: LDA, of the electrons alone, at long wavelengths; in size", "refractive index: LDA, of the electrons alone, at long wavelengths"], "in_general": "Perturbation theory gives the electronic permittivity and, except in most magnets, the Born charges. Where it can't take the ground state's functional, another stands in. Harmonic vibrations give the ions' part. Against measurements, r²SCAN's electronic permittivity was typically 5% off (HSE06's 2%), at worst 31% high or 66% low, and the top frequency 3%. Across 120 crystals, r²SCAN's static permittivity was typically 4% off below 20, and 21% above. Our DFT code gives the electrons' response and force constants. A repeat uses VASP. Our own scripts take slopes where runs give only forces or Berry phases, impose symmetry and sum rules, find the modes, and apply Gonze and Lee's formulas."}, "notes": ["Our DFT code calculated the response to a field and the vibrations at Γ by perturbation theory in LDA, for the relaxed crystal."], "structure": {"cell": {"a": 7.72, "c": 4.902}, "sites": [["Ca", "4e", 0.1673, 0.6673, 0.4954], ["Mg", "2a", 0, 0, 0], ["Si", "4e", 0.3583, 0.8583, 0.0694], ["O", "2c", 0, 0.5, 0.8101], ["O", "4e", 0.3583, 0.8583, 0.7435], ["O", "8f", 0.0822, 0.1829, 0.7764]], "relaxed_in": "LDA", "starting_structure": "a calculated one from the Materials Project"}, "values": {"electronic_permittivity": 2.97, "static_permittivity": 11.2, "refractive_index": 1.724, "birefringence": 0.009, "lowest_optical_vibration_at_Γ_in_cm⁻¹": 24, "highest_vibration_at_Γ_without_the_longitudinal_shift_in_cm⁻¹": 1028, "highest_vibration_at_Γ_with_the_longitudinal_shift_in_cm⁻¹": 1091}, "notes_on_the_results": {"notes": ["Electronic permittivity ε∞, with the ions held: 2.96 in the plane of a and b and 2.99 along c, with a mean of 2.97. Well below the gap and above the vibrations, the mean gives a refractive index of 1.724, and the birefringence is 0.009, with the higher index for a field along c.", "Born charges in e, as means over directions: Ca +2.41 (principal values +2.11, +2.37 and +2.76), Mg +1.91 (principal values +1.61, +2.07 and +2.07), Si +2.81, O1 −1.90 (principal values −2.77, −1.58 and −1.34), O2 −1.75 (principal values −2.22, −1.62 and −1.42), O3 −1.74 (principal values −1.98, −1.71 and −1.53).", "Static permittivity, with the ions free and the cell held: 13.1 in the plane of a and b and 7.34 along c, with a mean of 11.2. Of the 8.21 that the ions add to the mean, 4.39 comes from the vibration at 127 cm⁻¹ (kinetic energy 49% Ca and 41% O). The lowest vibration that adds 0.1 or more is at 68 cm⁻¹ (56% O and 28% Ca), and adds 0.26. The polar vibrations' mean frequency, weighted by what each adds and taken over inverse squares, is 146 cm⁻¹.", "Optical vibrations at Γ, without the longitudinal shift, run from 24 to 1028 cm⁻¹, and number 69. The lowest one's kinetic energy is 48% Ca and 48% O, and the highest one's 75% O and 24% Si. With the field that a long polar wave brings, the highest frequency in any direction is 1091 cm⁻¹, and that vibration's kinetic energy is 52% O and 48% Si."]}, "run_times": {"this_calculation": ["Our DFT code, LDA DFPT Γ-point phonons, permittivity and Born charges with their ground state (24 atoms, 45 k-points, 96-point k-mesh for the field's response in a reduced basis): 81 s on 16 vCPUs (AMD EPYC)."]}}